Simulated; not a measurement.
{"film": "amorphous InGaZnO₄", "defect": "one added F", "series": "Added F atoms in amorphous InGaZnO₄, from site to site", "method": "Plane-wave PAW DFT in our DFT code, at the one k-point (¼, ¼, ¼) and at the film's own fixed lattice. r²SCAN found the structures, with the middle of a smooth cutoff at 330 eV in the searches and then at 540 eV. HSE06, DD-PBE0 and HISS are single points at those structures, at 510 eV. DD-PBE0 has 1/ε∞ = 0.276 of exact exchange, by the film's calculated ε∞, and HISS is a double range-separated hybrid. An even number of electrons was relaxed without spin, and then tested for a lower magnetic state in r²SCAN, but not in the hybrids. \"HSE06, relaxed\" is no single point, but has each structure converged again in HSE06. At each charge DFT relaxed starting structures about the site. Where a first round of those gave a form of the wanted sort, with an even number of electrons, a learned potential proposed more. The lowest form of that sort was taken, which needn't be the lowest in the cell. Where hops were searched, it then settled, step by step, into any lower minimum that it reaches with its charge kept, either over less than 0.2 eV or, if that minimum is no hop away, by a way no higher than its lowest hop. The film wasn't annealed about it. Only the ion F⁻ was searched, between the film's atoms or in the place of an O that it pushes out. The first starts lay within about 3.5 Å of the chosen O, and were followed wherever they relaxed to. A formation energy has the Fermi level at the same method's conduction edge, counts F from ½F₂ at rest, and has Kumagai and Oba's correction for a charge's images. The edges are from a 2×2×2 mesh through Γ. Electrons that spread over more than a quarter of the atoms are the band's, and give no value. Atoms' charges and spins, lengths and harmonic wavenumbers are r²SCAN's, the last with all but the defect's own atoms held. A free energy adds the ideal gases, those atoms' modes and an O₂'s spin states, less the chosen O's three modes for each O of the film that those atoms include or replace, and no other change in the film's vibrations or edges. To see whether the glass itself had relaxed, each of r²SCAN's forms was undone and relaxed, which can miss a gain. A form one hop away wasn't, and may include one. It's the end of a hop that was recorded, and others may end lower. In, Ga and Zn count as bonded to O, F or N within 2.65, 2.35 and 2.5 Å, and to Cl within 0.35 more. Two anions are bonded within 2.1 Å, or 2.3 with Cl. A metal's count of O leaves out an added O₂. Its bond to O is broken or made if it passes that length by 0.15 Å on both sides. Coordinates are in Å from the middle of the defect's anions, or from the O that has most of a lone hole, as are a form's distances to the chosen site and to other forms. The film's change leaves out any atom that is added or taken out, with its bonds.", "film's_making": "The film is modelled by 8 cubic, periodic and stoichiometric cells of 168 atoms, with no surface and no hydrogen of their own. A learned potential cooled each from a melt, at 10 K/ps from 1,900 to 700 K, at no pressure. r²SCAN relaxed the cells to zero pressure, though a cube keeps a shear stress of about 1 GPa, and aged them: it put a vacancy (neutral, and +2) or a proton at each O, or a hydride beside each metal atom, relaxed, undid that and relaxed again, and kept any form that was over 0.04 eV lower with no O–O or metal–metal bond. A wider search can still find lower ones. A sputtered or ALD film isn't made so, and its structure may differ.", "known_errors": "At 30 sites of ten such defects in three compositions, r²SCAN's search was repeated with up to twice the starts and other random shakes. Of their 55 forms, 51 kept their energy within 0.05 eV. The other four differed by 0.3 to 0.5 eV (20 to 35% of r²SCAN's mean gap), two each way, so a search can miss a lower form. In cells four times as large, relaxed again in r²SCAN at the lower cutoff and with no new search, 55 formation energies moved by 0.13 eV, and 39 levels by 0.12 (root mean squares; both about 9% of that gap). Those of charged added O, of two holes and of two trapped electrons moved by up to 0.5. At the same structures, 16 r²SCAN levels differed in VASP by 0.04 eV, and 47 formation energies by 0.08 (root mean squares; 3 and 6% of that gap).", "lab_check": "No energy or level of this defect in an amorphous film was compared with a measurement, so those and their trends with composition are unchecked. In crystals, the enthalpies of making ZnF₂ and GaF₃ from their metals' oxides and F₂, with O₂ given off, were compared with measured ones, at 298 K and with r²SCAN's harmonic modes. HSE06's were 2.5% off (0.05 eV for each F; a root mean square), within our bar of 0.2 eV, r²SCAN's and DD-PBE0's 3%, and HISS's 6%. HSE06's gap of amorphous InGaZnO₄ is 21% under measured ones, and DD-PBE0's and HISS's are 8 to 9% over.", "cell": {"atoms": "In24 Ga24 Zn24 O96", "side_Å": 12.92, "film's_density_g/cm³": 5.84}, "site": "cell 8, site 155, an O that was chosen at random, apart from its cell's others, though its defect then led to a lower form of the cell", "cell's_gap_eV": {"r²SCAN": 1.38, "HSE06": 2.51, "DD-PBE0": 3.46, "HISS": 3.42, "HSE06, relaxed": 2.58}, "calculated_static_permittivity_in_the_correction": 13.1, "charges": [{"charge": "−1", "starting_structures": "63", "it_is": "a fluoride ion", "its_anions": [{"atom": "F", "its_metals_(and_how_many_O_each_has)": "Zn at 2.03 Å (4 O), Zn at 2.06 Å (4 O), In at 2.23 Å (4 O)", "Bader_charge_e": -0.79}], "from_the_chosen_site_Å": 6.68, "film's_change": {"furthest_move": "Zn by 1.07 Å", "move_over_0.5_Å": "3 Zn and 5 O", "bonds_broken": "2 In–O and 4 Zn–O", "bonds_made": "4 Zn–O"}, "atoms_within_3.5_Å_xyz": "F 0.00 0.00 0.00; Zn -1.26 0.95 -1.28; Zn 0.49 -1.58 1.22; In 1.42 1.62 0.59; O 1.98 -0.09 1.69; O -0.83 -2.53 -0.05; O -2.15 1.67 0.25; O 0.23 2.75 -0.67; O 2.34 0.33 -1.86; Ga -2.50 -1.87 -0.47; O -2.48 -0.68 -1.92; Ga -2.67 0.66 1.66; O -0.44 1.11 -3.01; O -1.57 0.20 3.06", "its_own_atoms'_wavenumbers_cm⁻¹": [390, 314, 144], "formation_energy_eV": {"r²SCAN": -3.44, "HSE06": -3.54, "DD-PBE0": -4.01, "HISS": -4.3, "HSE06, relaxed": -3.57}, "of_which_the_images'_correction_in_r²SCAN_eV": 0.06, "to_add_for_a_free_energy_eV": {"against": "1 bar of F₂"}}], "notes": ["Adding this defect and undoing it lowered the cell by 0.63 eV in r²SCAN, so the search began again from the lower cell, in which the chosen O may have moved, and all values are counted from that."], "note_on_the_runs": "A run of rough relaxations has up to four, with the time of all and the steps of the longest.", "run_times": ["rough r²SCAN relaxations of a search, in our DFT code, 40 runs (168 to 169 atoms): 74 to 2,102 s each on 4 vCPUs (AMD EPYC, Intel Xeon).", "relaxations with a learned potential, and not DFT, 2 runs (169 atoms): 8 to 10 s each on one shared H100.", "r²SCAN relaxation and single point, in our DFT code, 3 runs (168 to 169 atoms): 156 to 319 s each on 8 vCPUs (AMD EPYC, Intel Xeon).", "single points in HSE06, DD-PBE0, HISS, with the search for lower states, in our DFT code, 2 runs (168 to 169 atoms): 43 to 52 s each on one H100.", "HSE06 relaxation and single point, in our DFT code, 2 runs (168 to 169 atoms): 33 to 46 s each on one H100.", "r²SCAN force constants by finite differences, in our DFT code, 2 runs (168 to 169 atoms): 166 to 451 s each on 8 vCPUs (AMD EPYC, Intel Xeon).", "the molecule F₂ in each method, with its modes, in our DFT code (2 atoms): 120 s on 8 vCPUs (AMD EPYC).", "rough r²SCAN relaxations of a search, in our DFT code (168 atoms): 45 s on 8 vCPUs (AMD EPYC).", "single points in r²SCAN, HSE06, DD-PBE0, HISS, with the search for lower states, in our DFT code (168 atoms): 155 s on one H100.", "single points in HSE06, with the search for lower states, in our DFT code (168 atoms): 47 s on one H100.", "r²SCAN relaxation and single point, in our DFT code (168 atoms): 18 s on one H100."]}